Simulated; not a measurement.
{"property": "core-level binding energies and their shifts (XPS)", "surface": "α-cristobalite SiO₂(101) with 2.4 OSiMe₃ and 2.4 OH per nm²", "species": "HfCp(NMe2)3 ((cyclopentadienyl)tris(dimethylamido)hafnium), adsorbed whole. No atom of it is within bonding distance of the surface, and it has no ordinary hydrogen bond.", "structure_from": "r²SCAN+rVV10 in our DFT code relaxed it, after a search with a learned potential. It's the lowest structure found in which the adsorbate stays whole, and its reactions, which may lead lower, weren't searched for. In that functional it lies at -0.77 eV from the clean slab and the free adsorbate.", "series": ["Core levels after adsorption of compounds of Hf on α-cristobalite SiO₂(101) with 2.4 OSiMe₃ and 2.4 OH per nm², changing the ligands", "Core levels after adsorption of HfCp(NMe2)3 on the metals, nitrides and oxides that meet in selective deposition, changing the surface", "Core levels after adsorption of HfCp(NMe2)3 on α-cristobalite SiO₂(101), changing how the surface is ended"], "slab": "The slab was cut from the bulk crystal, with two sheets of tetrahedra. Its lowest layers are held at the bulk's places, and their cut bonds are capped with H. Its top was annealed with the learned potential PET-MAD-S 1.6, and r²SCAN+rVV10 then chose among several forms. SiMe₃ took the place of H in half of the silanols. Here its cell has 64 O, 36 Si, 71 H, 23 C, Hf and 3 N in all, on 1.63 nm², which makes 0.61 of the added species per nm². The groups are crowded, and this is one of several ways to place them.", "definition": "A binding energy is the energy that takes one electron out of that atom's core shell, with the other electrons relaxed and the nuclei held, as in the main line of an X-ray photoelectron spectrum (XPS). It counts from the clean face's vacuum level, with the substrate's own lines held where they are on the clean face, as spectra are aligned in practice. A measured spectrum counts from the sample's Fermi level, and so lies several eV lower, so it's the distances between the lines here, the substrate's included, that compare with one. A shift is this line less the other, so that a positive one is a higher binding energy. Its initial-state part is the change in the depth of the shell's Kohn–Sham level without a hole, and its final-state part is the rest, which is negative where the hole is better screened. Satellites, multiplets and vibrations are left out.", "method": "Plane-wave PAW DFT in VASP 6.6.1, in r²SCAN, HSE06 and PBEsol, all on that one structure, with a cutoff of 450 eV, real-space projectors, Gaussian smearing of 0.05 eV, the Γ point, and the Coulomb kernel cut off across the vacuum. The PAW files are O, Si_GW, H, C, Hf_sv_GW and N_GW. Each energy is the difference of two self-consistent total energies, with and without the hole (ΔSCF). The hole is spherical and has no spin, and the rest of the core is frozen. The runs have no spin. The electron leaves the slab. Our own classical correction turns the thin slab, with a hole in every cell, into a thick solid with one hole. It treats the hole as a charge in a layered dielectric (after Komsa and Pasquarello, Phys. Rev. Lett. 110, 095505, 2013), whose permittivity is the slab's own answer to a field in r²SCAN. With a hole the bands' fillings are held, with few or no empty bands, so VASP's warnings of too few bands and of their order are expected. The energy is minimised until a step gains under 3 meV, or for at most 16 steps (twice, if those still gain over 30), in PBEsol from the ground state's orbitals, and then in each other functional from the last one's. That aims at the state which grows out of the ground state, though where the hole pulls an empty level down, electrons can drift into it. Charges are Bader's, from critic2, and count the hole's own. They're only a rough guide to a shift, since a hole makes its atom's basin swell, and the border between two atoms of one element moves easily. So a species' gain of Bader electrons overstates what the hole draws from the slab, most of all where its atom is bonded to the surface. A bond here is a distance within about 0.4 Å of the sum of two covalent radii.", "scale": "The calculation gives only differences, so each functional is made to match one measured line of each element, which no shift depends on: Hf 4f7/2 at 14.2 eV from the Fermi level in hafnium (as given by the X-Ray Data Booklet), with HSE06 made to match r²SCAN on HfCl4 gas instead; N 1s at 405.52 eV in NH3 gas (as given by Jana and Herbert, 2023); C 1s at 290.84 eV in CH4 gas (as given by Wang and Chong, 2025); O 1s at 539.9 eV in H2O gas (as given by Ozaki et al., 2016); Si 2p3/2 at 107.1 eV in SiH4 gas (our estimate from the 107.3 eV that Ozaki et al., 2016 give for Si 2p, which we take for the doublet's centre). ", "known_errors": "Our lab check was on OH, water and small molecules on oxides, half of them on TiO₂. r²SCAN missed 14 measured shifts between two lines of one element in one sample by 0.30 eV on average, or 11% of their mean size (HSE06 by 0.31 eV and PBEsol by 0.29 eV), and by 1.1 at most, and had the right sign in 14 of the 14 of 0.2 eV or more. It missed 4 distances between lines of unlike elements by 0.34 eV on average, or 0.16% (HSE06 by 0.26 eV and PBEsol by 0.53 eV), and by 0.5 at most. That met our own marks. It had no case like this one, with such a species on this sort of substrate, so these values' errors may be larger. A transition metal's own line in a compound is less sure: r²SCAN missed 6 measured shifts of Ti, Cr, Fe and Co between gases by 0.45 eV on average, or 18% (HSE06 by 0.30 eV). The scale of Hf is set in a metallic crystal, and carries over to other materials less well. On such scales r²SCAN's binding energies of gases were off from measurements by -0.1 to +0.1 eV for Sn, -1.2 to -0.3 eV for Ti, -1.1 to -0.3 eV for Cr, +0.3 to +0.4 eV for Fe and +0.2 to +0.9 eV for Co (at most 0.3%), and no other element was tested. A distance between such a line and another element's has that error too, and shifts between like compounds should be surer. On the molecules by which we chose the PAW files, r²SCAN's shifts differed on average from those of all-electron PySCF, whose whole core relaxes, by 0.04 eV for Hf (2%; 3 molecules; 0.25 eV in the final-state part alone), 0.04 eV for N (1%; 8 molecules; 0.02 eV in the final-state part alone), 0.05 eV for C (1%; 10 molecules; 0.03 eV in the final-state part alone), 0.03 eV for O (2%; 8 molecules; 0.05 eV in the final-state part alone) and 0.18 eV for Si (7%; 6 molecules; 0.11 eV in the final-state part alone). In tests on a few insulators and semiconductors, a line moved by 0.03 eV on average and 0.16 at most with the holes twice as far apart, at the same coverage (21 holes, in PBEsol); by 0.03 eV on average and 0.10 at most with a thicker slab (9 holes, in PBEsol); by 0.01 eV on average and 0.08 at most with a finer k-mesh (15 holes, in PBEsol); by 0.03 eV on average and 0.13 at most with a cutoff of 600 eV and exact projectors (9 holes, in r²SCAN). Between our thin slabs of one compound, the distance of the substrate's own lines from each other varies by up to about 0.4 eV (0.7 in SrTiO₃). No shift of a surface species from a free molecule was checked against measurements, and such a one also has the error of the face's vacuum level. The lines are for this coverage, and include the field of the species in the other cells. In three PBEsol tests outside metals, a quarter of the coverage moved a line by 0.14 to 0.37 eV, or 14 to 27% of the species' change to the vacuum level. A line also depends on its structure: bonds 0.02 Å shorter moved one molecule's Hf 4f by 0.22 eV.", "substrate": {"about": "Its own lines are of a hole on one atom near the clean slab's middle, which is only 7 Å under its outermost atoms, moved by their initial-state shifts to the mean of that element's atoms there.", "binding_energy_eV": {"Si 2p3/2": {"r²SCAN": 107.84, "HSE06": 107.87, "PBEsol": 107.58}, "O 1s": {"r²SCAN": 537.27, "HSE06": 537.23, "PBEsol": 537.22}}, "electronic_permittivity_in_the_slab's_middle_in_r²SCAN": 2.2, "change_of_the_vacuum_level_from_the_clean_face's_in_r²SCAN_eV": 0.09}, "lines": [{"line": "Hf 4f7/2", "atom": "Hf1", "which_is": "Hf in HfCp(NMe2)3 (which has no bond to the surface), bonded to 3 N and 5 C", "atoms_like_it_with_itself": 1, "bond_lengths_ang": {"N": [2.04, 2.04, 2.07], "C": [2.48, 2.51, 2.51, 2.57, 2.57]}, "height_over_the_clean_face's_outermost_heavy_atom_ang": 2.0, "binding_energy_eV": {"r²SCAN": 19.74, "HSE06": 19.68, "PBEsol": 19.43}, "shifts": [{"from": "free HfCp(NMe2)3's Hf bonded to 3 N and 5 C", "eV": {"r²SCAN": -0.7, "HSE06": -0.71, "PBEsol": -0.74}, "initial-state_part_in_r²SCAN_eV": -0.12, "final-state_part_in_r²SCAN_eV": -0.58}], "in_r²SCAN": {"bader_charge_without_and_with_the_hole_e": [2.27, 2.22], "species'_gain_of_bader_electrons_with_the_hole": 0.06, "correction_for_the_hole's_images_already_included_eV": 2.49}}, {"line": "N 1s", "atom": "N2", "which_is": "N in HfCp(NMe2)3 (which has no bond to the surface), bonded to 2 C and Hf", "atoms_like_it_with_itself": 3, "bond_lengths_ang": {"C": [1.45, 1.46], "Hf": [2.07]}, "height_over_the_clean_face's_outermost_heavy_atom_ang": 3.0, "binding_energy_eV": {"r²SCAN": 402.11, "HSE06": 402.13, "PBEsol": 402.27}, "shifts": [{"from": "free HfCp(NMe2)3's N bonded to 2 C and Hf (the mean of 3 such atoms, at 402.88 eV in r²SCAN, which lie from 402.71 to 402.98)", "eV": {"r²SCAN": -0.77, "HSE06": -0.74, "PBEsol": -0.8}, "initial-state_part_in_r²SCAN_eV": -0.17, "final-state_part_in_r²SCAN_eV": -0.6}], "in_r²SCAN": {"bader_charge_without_and_with_the_hole_e": [-1.31, -1.2], "species'_gain_of_bader_electrons_with_the_hole": 0.05, "range_of_the_like_atoms'_initial-state_shifts_from_this_one_eV": [-0.01, 0.14], "correction_for_the_hole's_images_already_included_eV": 2.54}}, {"line": "C 1s", "atom": "C3", "which_is": "C in HfCp(NMe2)3 (which has no bond to the surface), bonded to 3 H and N", "atoms_like_it_with_itself": 6, "bond_lengths_ang": {"H": [1.09, 1.1, 1.1], "N": [1.45]}, "height_over_the_clean_face's_outermost_heavy_atom_ang": 3.5, "binding_energy_eV": {"r²SCAN": 290.01, "HSE06": 290.03, "PBEsol": 289.97}, "shifts": [{"from": "free HfCp(NMe2)3's C bonded to 3 H and N", "eV": {"r²SCAN": -0.75, "HSE06": -0.74, "PBEsol": -0.76}, "initial-state_part_in_r²SCAN_eV": -0.23, "final-state_part_in_r²SCAN_eV": -0.52}], "in_r²SCAN": {"bader_charge_without_and_with_the_hole_e": [0.41, -0.73], "species'_gain_of_bader_electrons_with_the_hole": 0.04, "range_of_the_like_atoms'_initial-state_shifts_from_this_one_eV": [-0.09, 0.14], "correction_for_the_hole's_images_already_included_eV": 2.58}}, {"line": "C 1s", "atom": "C4", "which_is": "C in HfCp(NMe2)3 (which has no bond to the surface), bonded to H, 2 C and Hf", "atoms_like_it_with_itself": 5, "bond_lengths_ang": {"H": [1.08], "C": [1.41, 1.42], "Hf": [2.51]}, "height_over_the_clean_face's_outermost_heavy_atom_ang": 1.7, "binding_energy_eV": {"r²SCAN": 289.19, "HSE06": 289.3, "PBEsol": 289.22}, "shifts": [{"from": "free HfCp(NMe2)3's C bonded to H, 2 C and Hf", "eV": {"r²SCAN": -0.74, "HSE06": -0.73, "PBEsol": -0.76}, "initial-state_part_in_r²SCAN_eV": -0.09, "final-state_part_in_r²SCAN_eV": -0.65}], "in_r²SCAN": {"bader_charge_without_and_with_the_hole_e": [-0.26, -1.27], "species'_gain_of_bader_electrons_with_the_hole": 0.05, "range_of_the_like_atoms'_initial-state_shifts_from_this_one_eV": [-0.04, 0.05], "correction_for_the_hole's_images_already_included_eV": 2.47}}], "agreement_of_the_functionals": {"shifts_whose_sign_they_agree_on": 4, "shifts_whose_sign_they_disagree_on": 0, "their_mean_span": "0.04 eV, or 5% of the shifts' mean size"}, "clean_face's_top_atoms'_binding_energies_in_r²SCAN_eV": ["C bonded to 3 H and Si, 0.0 Å deep: 289.00", "C bonded to 3 H and Si, 0.8 Å deep: 288.84", "C bonded to 3 H and Si, 1.9 Å deep: 288.60"], "structure": {"about": "In Å, with z along the outward normal. The atoms with lines are numbered, and the rest of the species and the slab's nearest atoms follow.", "cell_ang": [[12.857, 0.0, 0.0], [-2.052, 12.692, 0.0], [0.0, 0.0, 26.0]], "atoms": ["Hf1 0.00 0.00 0.00", "N2 1.60 0.92 0.93", "C3 1.77 2.23 1.51", "C4 -2.47 0.25 -0.33", "C -1.54 1.39 1.41", "C -1.36 2.16 0.24", "C -1.94 1.46 -0.84", "C -2.23 0.21 1.06", "H -1.19 1.66 2.40", "H -0.88 3.12 0.16", "H -1.96 1.78 -1.87", "H -2.97 -0.52 -0.91", "H -2.51 -0.59 1.73", "C 2.83 0.16 1.14", "H 3.67 0.58 0.57", "H 3.12 0.17 2.21", "H 2.70 -0.88 0.85", "H 0.91 2.87 1.34", "H 1.95 2.18 2.59", "H 2.65 2.75 1.08", "C -0.31 -0.22 -3.23", "N 0.39 -0.36 -1.97", "C 1.77 -0.75 -2.22", "H -1.37 0.01 -3.08", "H 0.11 0.58 -3.85", "H -0.26 -1.15 -3.83", "H 2.29 -0.01 -2.85", "H 2.34 -0.85 -1.29", "H 1.84 -1.71 -2.76", "C 0.35 -3.15 0.12", "N 0.26 -1.87 0.78", "C 0.28 -2.02 2.22", "H -0.50 -3.81 0.38", "H 0.35 -3.03 -0.96", "H 1.26 -3.69 0.41", "H 0.25 -1.04 2.71", "H 1.20 -2.52 2.56", "H -0.57 -2.61 2.59", "H 0.14 -3.26 -3.08", "H -0.04 2.66 -2.98", "H 2.47 1.90 -1.60", "H 4.48 0.20 -2.20", "H 2.96 3.50 -1.08", "H 1.99 -0.06 -5.24", "H -4.33 1.39 -2.27", "H -2.12 -2.43 -2.18", "H -4.10 -0.12 -3.15", "H 0.15 4.10 -1.99", "H -1.81 -4.15 -1.95", "H 2.30 -4.70 -1.85", "H 5.72 0.85 -1.14", "H -0.52 -5.97 -1.25", "O 2.42 -0.91 -5.40", "O -1.47 2.25 -5.40", "H 0.85 -3.54 -4.66", "C 0.14 -3.94 -3.93", "H -3.08 -3.36 -1.02", "H -0.85 -3.92 -4.38", "H -5.16 -1.99 -2.24", "O -0.58 0.22 -6.75", "H -4.03 1.42 -4.01", "C 2.99 2.80 -1.92"]}, "run_times": ["the ground state of a slab in VASP, in PBEsol and then r²SCAN and then HSE06, with its answer to a field (198 atoms): 2,837 s on 16 vCPUs (AMD EPYC).", "a core hole of a slab in VASP, in PBEsol and then r²SCAN and then HSE06, 4 runs (198 atoms): 1,248 to 2,088 s each on 16 vCPUs (AMD EPYC, Intel Xeon)."]}